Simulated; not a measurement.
{"formula": "Li8HgAl2", "space_group": "R-3m", "property": "plasma frequency and Fermi velocity", "method": {"name": "r²SCAN", "program": "The DFT code and BoltzTraP2 26.3.1", "known_error": "In our tests on 28 metals, its plasma frequencies missed the measured ones by 13% in the median and were mostly too high, most of all in the magnets Fe and FeSn, at 1.7 and 2.6 times the measured."}, "notes": ["BoltzTraP2 interpolated the bands from 1008 irreducible k-points. The sums over the Fermi surface are at 300 K, without spin–orbit coupling. The plasma frequency is Drude's, unscreened. All electrons are taken to have one mean free path λ, which isn't calculated. Correlations that make electrons heavier are left out."], "values": {"plasma_frequency_eV": 5.55, "rms_fermi_velocity_1e5_m_per_s": 7.44, "resistivity_times_mean_free_path_1e-16_ohm_m2": 12.4, "lowest_plasma_frequency_eV": 5.27, "highest_plasma_frequency_eV": 5.68, "resistivity_times_mean_free_path_along_best_axis_1e-16_ohm_m2": 11.9, "resistivity_times_mean_free_path_along_worst_axis_1e-16_ohm_m2": 13.7}, "structure": {"cell": {"a": 4.588, "c": 30.73}, "sites": [["Li", "6c", 0, 0, 0.0896], ["Li", "6c", 0, 0, 0.1758], ["Li", "6c", 0, 0, 0.2657], ["Li", "6c", 0, 0, 0.3634], ["Hg", "3a", 0, 0, 0], ["Al", "6c", 0, 0, 0.457]], "relaxed_in": "r²SCAN", "starting_structure": "a calculated one from the Open Quantum Materials Database"}, "ground_state": {"method": "r²SCAN", "program": "dft", "energy_above_hull_meV_per_atom": 17, "magnetic_order": "none"}, "notes_on_the_results": {"notes": ["The plasma frequency is 5.68 eV in the ab plane and 5.27 along c, with a root mean square of 5.55. On their own k-mesh, these sums have 0.36 states per eV and atom at the Fermi level.", "The resistivity times λ is 11.9 × 10⁻¹⁶ Ω m² in the ab plane and 13.7 along c, with a harmonic mean of 12.4."]}, "run_times": {"this_property": ["r²SCAN single point with band energies (11 atoms, 338 k-points, bands at 50 k-points): 14 s on 4 vCPUs (Intel Xeon).", "r²SCAN single point with band energies, 6 runs (11 atoms, 338 k-points): from 10 s (bands at 144 k-points) to 34 s (bands at 1,008 k-points) on 16 vCPUs (Intel Xeon), summing to 1.8 min.", "BoltzTraP2, band interpolation and Boltzmann transport, 4 runs (11 atoms, 7 bands): from 9 s (50 irreducible k-points) to 12 s (1,008 irreducible k-points) on 4 vCPUs (AMD EPYC), summing to 40 s.", "Together these used 32 vCPU-minutes."]}}